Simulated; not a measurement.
{"formula": "Sc3Mn2RhSi3", "space_group": "Amm2", "property": "electric field gradients and quadrupole couplings", "method": {"name": "r²SCAN", "program": "dft", "known_error": "In our tests on 74 crystals, none a known magnet or with a U, 83 quadrupole couplings lay typically 10% from the measured ones, but small ones can be far off, and in four salts with nearly degenerate d orbitals Fe's Mössbauer splittings were mostly 1.6 to 3 times too large."}, "notes": ["The gradients are for atoms at rest. Vzz is the tensor's principal value of largest size. A coupling is the size of eQVzz/h, for the isotope's tabulated quadrupole moment Q (Stone, IAEA, INDC(NDS)-0833, 2021). A site's number counts its element's sites in the structure's order.", "The remaining notes are on the crystal's structure and ground state.", "r²SCAN can give a metal moments that are too large, or that the real one lacks, and can choose the wrong order."], "caution": "Some of these results are doubtful; see the notes after them.", "values": {"sites": {"Sc1": {"Vzz_1e21_V_per_m2": -0.73, "asymmetry": 0.56, "isotope": "45Sc", "quadrupole_coupling_size_MHz": 3.86, "highest_NQR_line_MHz": 0.801}, "Sc2": {"Vzz_1e21_V_per_m2": -0.73, "asymmetry": 0.67, "Vzz_axis": "at 87° to its shortest bond (to Si)", "isotope": "45Sc", "quadrupole_coupling_size_MHz": 3.9, "highest_NQR_line_MHz": 0.797}, "Mn": {"Vzz_1e21_V_per_m2": -3.37, "asymmetry": 0.13, "isotope": "55Mn", "quadrupole_coupling_size_MHz": 26.9, "highest_NQR_line_MHz": 8.04}, "Rh": {"Vzz_1e21_V_per_m2": -1.1, "asymmetry": 0.36}, "Si1": {"Vzz_1e21_V_per_m2": -2.25, "asymmetry": 0.01}, "Si2": {"Vzz_1e21_V_per_m2": -0.9, "asymmetry": 0.47}}}, "structure": {"cell": {"a": 3.97, "b": 11.423, "c": 6.481}, "sites": [["Sc", "2a", 0, 0, 0], ["Sc", "4d", 0, 0.2117, 0.3531], ["Mn", "4e", 0.5, 0.1183, 0.6822], ["Rh", "2b", 0.5, 0, 0.3203], ["Si", "2a", 0, 0, 0.5537], ["Si", "4e", 0.5, 0.1649, 0.0676]], "relaxed_in": "r²SCAN", "starting_structure": "a calculated one from the Open Quantum Materials Database"}, "ground_state": {"method": "r²SCAN", "program": "dft", "energy_above_hull_meV_per_atom": 3, "magnetic_order": "antiferromagnetic"}, "notes_on_the_results": {"notes": ["At Mn, Rh, Si1 and Si2, a coarser mesh of k-points may change the gradient by up to a quarter, or by 0.04 × 10²¹ V/m² where it is small.", "The gradients are those of the magnetic state, whose order, uneven filling of the orbitals or slight distortion can give a site a gradient or an asymmetry that the structure's symmetry forbids. Where it makes a site's atoms differ, the largest is given. Vzz runs from ±0.52 to 0.73 at Sc1, from −0.73 to −0.67 at Sc2, from −3.37 to −2.55 at Mn, from −1.10 to +0.46 at Rh, from −2.25 to −2.13 at Si1 and from −0.90 to −0.83 at Si2. An NQR line leaves out the hyperfine field of that order, which would split it.", "The remaining notes are on the crystal's structure and ground state.", "In its magnetic order, a distortion shifts atoms by up to 0.02 Å, which is averaged out in the structure that is given."]}, "run_times": {"this_property": ["r²SCAN single point with electric field gradients, 2 runs (36 atoms, spin-polarised): 2.0 min (180 k-points) and 2.0 min (96 k-points) on 16 vCPUs (AMD EPYC)."]}}